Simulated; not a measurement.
{"formula": "CaBi4", "space_group": "C2/c", "property": "electric field gradients and quadrupole couplings", "method": {"name": "r²SCAN+rVV10", "program": "dft", "known_error": "In our tests on 74 crystals, 83 quadrupole couplings of various elements lay typically 10% from the measured ones, and within 25% four times in five, though small ones can be far off."}, "notes": ["The gradients are for atoms at rest. Vzz is the tensor's principal value of largest size. A coupling is the size of eQVzz/h, for the isotope's tabulated quadrupole moment Q (Stone, IAEA, INDC(NDS)-0833, 2021, and for Bi arXiv:2503.19488). A site's number counts its element's sites in the structure's order. The gradients are calculated with harder PAW data than usual, which can change the gradients at elements other than Bi by about a tenth.", "Spin–orbit coupling is left out, which can move the gradients at and beside Bi. In our tests it moved some heavy elements' by next to nothing, and Bi's in Bi₂Se₃ by over half."], "caution": "Some of these results are doubtful; see the notes after them.", "structure": {"cell": {"a": 11.608, "b": 6.822, "c": 8.316, "beta": 104.63}, "sites": [["Ca", "4e", 0, 0.1264, 0.25], ["Bi", "8f", 0.0784, 0.3435, 0.9317], ["Bi", "8f", 0.2349, 0.1226, 0.6452]], "relaxed_in": "r²SCAN+rVV10", "starting_structure": "a calculated one from the Alexandria database"}, "values": {"sites": {"Ca": {"Vzz_1e21_V_per_m2": -0.85, "asymmetry": 0.45, "isotope": "43Ca", "quadrupole_coupling_size_MHz": 0.841, "highest_NQR_line_MHz": 0.176}, "Bi1": {"Vzz_1e21_V_per_m2": -21.5, "asymmetry": 0.65, "Vzz_axis": "at 25° to its shortest bond (to Bi)", "isotope": "209Bi", "quadrupole_coupling_size_MHz": 220, "highest_NQR_line_MHz": 35.3}, "Bi2": {"Vzz_1e21_V_per_m2": -62.3, "asymmetry": 0.54, "isotope": "209Bi", "quadrupole_coupling_size_MHz": 636, "highest_NQR_line_MHz": 103}}}, "ground_state": {"method": "r²SCAN+rVV10", "program": "dft", "energy_above_hull_meV_per_atom": 78, "magnetic_order": "none"}, "notes_on_the_results": {"notes": ["By Löwdin's projections, Bi1's p orbital along the axis of Vzz holds 1.16 electrons, and the two across it 1.04 each on average; Bi2's p orbital along the axis of Vzz holds 1.33 electrons, and the two across it 0.98 each on average. These counts move charge from anions to cations, so they compare only between sites with like neighbours, and to about 0.03 electron. In our tests such counts followed large changes of a gradient, but not always those of about 10%.", "At Ca, a coarser mesh of k-points may change the gradient by up to a quarter, or by 0.04 × 10²¹ V/m² where it is small.", "The remaining notes are on the crystal's structure and ground state.", "The crystal's relaxation began in space group P-1 with 10 atoms in the primitive cell, and ended within 0.03 Å of the higher symmetry of space group C2/c."]}, "run_times": {"this_property": ["r²SCAN+rVV10 single point with electric field gradients (10 atoms, 1,296 k-points, 800 eV cutoff): 1.9 min on 32 vCPUs (AMD EPYC).", "r²SCAN+rVV10 single point with electric field gradients (10 atoms, 640 k-points, 800 eV cutoff): 2.0 min on 16 vCPUs (AMD EPYC).", "r²SCAN+rVV10 single point (10 atoms, 288 k-points): 35 s on 16 vCPUs (AMD EPYC).", "Together these used 1.7 vCPU-hours."]}}